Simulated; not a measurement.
{"formula": "C4H8N3O3P", "space_group": "P2_1", "property": "refractive index and optical absorption", "method": {"name": "r²SCAN+rVV10 by independent particles, moved to HSE06's gap, without excitons, local fields, phonons or spin–orbit coupling", "program": "dft", "known_error": "In our tests on three crystals of molecules or rare-gas atoms the refractive index was 6 to 9% too high, partly because their relaxed cells are denser than the measured ones."}, "notes": ["Local fields, which are strong in a molecule or a molecular ion, would lower the index most along its bonds, and can halve the birefringence, though they hardly changed a carbonate's.", "The onsets rest on HSE06's gap, which is too narrow in such crystals, and leave out excitons, which lower a real edge and so take back much of that error, or reverse it. In our two tests, that gap lay 0.3 and 0.4 eV above the measured edge of absorption.", "Coordinates of k are in the reciprocal axes of the conventional cell.", "The remaining notes are on the crystal's structure and ground state.", "In a crystal of molecules, the gap in r²SCAN+rVV10 was typically 35 to 45% narrower than by G₀W₀ in our tests."], "values": {"refractive_index_at_long_wavelengths": 1.7, "electronic_permittivity": 2.91, "refractive_index_at_589_nm": 1.74, "refractive_index_at_589_nm_by_polarisation": {"at 35° from a": 1.59, "along b": 1.8, "at 40° from c": 1.83}, "birefringence_at_long_wavelengths": 0.204, "birefringence_at_589_nm": 0.238, "abbe_number": 22, "onset_of_direct_absorption_at_1_per_μm_eV": 3.49, "onset_above_band_gap_eV": 0.0, "onset_of_direct_absorption_at_10_per_μm_eV": 4.21, "direct_absorption_at_589_nm_per_μm": 0, "efficiency_of_an_ideal_solar_cell_0.5_μm_thick_by_direct_absorption_percent": 1.3}, "structure": {"cell": {"a": 4.38, "b": 16.748, "c": 4.761, "beta": 94.09}, "sites": [["C", "2a", 0.0502, 0, 0.4023], ["C", "2a", 0.0267, 0.1381, 0.7048], ["C", "2a", 0.1668, 0.622, 0.5348], ["C", "2a", 0.2333, 0.0796, 0.7868], ["H", "2a", 0.0122, 0.1931, 0.821], ["H", "2a", 0.0822, 0.4248, 0.9134], ["H", "2a", 0.0336, 0.297, 0.35], ["H", "2a", 0.23, 0.8903, 0.3123], ["H", "2a", 0.3342, 0.6662, 0.6104], ["H", "2a", 0.4035, 0.967, 0.7004], ["H", "2a", 0.3985, 0.0834, 0.9673], ["H", "2a", 0.538, 0.7773, 0.1038], ["P", "2a", 0.3394, 0.3182, 0.3189], ["O", "2a", 0.3474, 0.4024, 0.2044], ["O", "2a", 0.4766, 0.8037, 0.4057], ["O", "2a", 0.5534, 0.7565, 0.9055], ["N", "2a", 0.075, 0.9341, 0.254], ["N", "2a", 0.16, 0.5552, 0.683], ["N", "2a", 0.2423, 0.0119, 0.6367]], "relaxed_in": "r²SCAN+rVV10", "starting_structure": "a measured one from the Crystallography Open Database"}, "ground_state": {"method": "r²SCAN+rVV10", "program": "dft", "energy_above_hull_meV_per_atom": 176, "magnetic_order": "none"}, "notes_on_the_results": {"notes": ["Every transition is moved up by 0.82 eV, which makes the least direct gap 3.49 eV, as in HSE06. That is also its band gap.", "The transition across r²SCAN+rVV10's least direct gap, at the zone-boundary point k = (0, 0, 0.5), is weak: its Kane energy 2|p|²/m is 0.28 eV, as a mean over polarisations. Several states lie at each end, and the Kane energy is summed over those at one end. The first transition at that point whose mean Kane energy is 1 eV or more lies 2.12 eV higher.", "Some polarisation reaches 1 per μm at 3.49 eV, and at 4.90 eV all of them do, a spread of 1.41 eV. The first polarisation lies at 44° from a and the last along b, 90° apart.", "Up to 10 eV, the mean ε₂, smoothed by 0.1 eV, has 5 peaks, of which the lowest in energy and the most prominent are 0.75 at 4.2 eV, 5.5 at 5.7 eV, 1.8 at 7.0 eV and 1.4 at 8.2 eV.", "The remaining notes are on the crystal's structure and ground state.", "Its volume ends 7% smaller than in the measured structure from which it began. The calculation leaves out thermal and zero-point expansion."]}, "run_times": {"this_property": ["HSE06 single point with band energies (38 atoms, 30 k-points, bands at 4 k-points): 17 s on 16 vCPUs (AMD EPYC).", "r²SCAN+rVV10 single point with independent-particle optics (38 atoms, 48 k-points, 12-point k-mesh for the optics, 150 bands, k·p interpolation between the k-points): 20 s on 16 vCPUs (Intel Xeon).", "r²SCAN+rVV10 single point with independent-particle optics (38 atoms, 48 k-points, 1 k-point for the optics, 53 empty bands): 13 s on 16 vCPUs (AMD EPYC).", "Together these used 13 vCPU-minutes."]}}